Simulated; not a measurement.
{"formula": "Sn4Bi", "space_group": "R-3m", "property": "Mössbauer parameters", "of": {"nucleus": "119Sn"}, "method": {"name": "r²SCAN+rVV10", "program": "dft", "known_error": "In our tests its isomer shifts missed 27 measured ones by 0.12 mm/s on average, and its splittings were typically a quarter off, and too large for tin(II)."}, "notes": ["The parameters are for atoms at rest. Velocities are for the γ ray of 23.87 keV. The splitting has the sign of eQVzz, for the excited level's tabulated quadrupole moment Q of −132 mb (Stone, IAEA, INDC(NDS)-0833, 2021). A site's number counts its element's sites in the structure's order.", "The isomer shift is against CaSnO₃ or SnO₂, from the density at the nucleus by a straight line that is fitted to the measured shifts of 27 sites. How well it ranks similar crystals hasn't been tested.", "Spin–orbit coupling is left out, which can move the gradients at and beside Sn and Bi. In our tests it moved some heavy elements' by next to nothing, and Bi's in Bi₂Se₃ by over half."], "values": {"sites": {"Sn1": {"isomer_shift_mm_per_s": 2.93, "quadrupole_splitting_mm_per_s": 0.23, "Vzz_1e21_V_per_m2": -2.77, "asymmetry": 0, "Vzz_axis": "along c"}, "Sn2": {"isomer_shift_mm_per_s": 3.01, "quadrupole_splitting_mm_per_s": 0.04, "Vzz_1e21_V_per_m2": -0.51, "asymmetry": 0, "Vzz_axis": "along c"}}, "mean_isomer_shift_mm_per_s": 2.97}, "structure": {"cell": {"a": 3.462, "c": 40.177}, "sites": [["Sn", "6c", 0, 0, 0.1992], ["Sn", "6c", 0, 0, 0.4029], ["Bi", "3a", 0, 0, 0]], "relaxed_in": "r²SCAN+rVV10", "starting_structure": "a guess, made by putting other elements into another crystal's structure, and relaxing or resizing it with learned potentials"}, "ground_state": {"method": "r²SCAN+rVV10", "program": "dft", "energy_above_hull_meV_per_atom": 208, "magnetic_order": "none"}, "notes_on_the_results": {"notes": ["By Löwdin's projections, Sn1's valence shell holds 1.70 s and 2.27 p electrons, of which the p orbital along the axis of Vzz holds 0.77 electrons, and the two across it 0.75 each on average; Sn2's valence shell holds 1.74 s and 2.24 p electrons, of which the p orbital along the axis of Vzz holds 0.75 electrons, and the two across it 0.75 each on average. These counts move charge from anions to cations, so they compare only between sites with like neighbours, and to about 0.03 electron. In our tests an imbalance of under 0.2 electron followed the gradient poorly. In a few test crystals an s electron was worth about +3.6 mm/s of shift, and a p electron −0.4."]}, "run_times": {"this_property": ["r²SCAN+rVV10 single point with electric field gradients, 2 runs (5 atoms): 7 s (1,568 k-points) and 12 s (2,888 k-points) on 16 vCPUs.", "r²SCAN+rVV10 single point (5 atoms, 675 k-points): 16 s on 4 vCPUs (AMD EPYC).", "Together these used 6.1 vCPU-minutes."]}}